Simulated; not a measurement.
{"formula": "La2Rh3IrSb4", "space_group": "P-4m2", "property": "relaxed structure and formation energy", "method": {"name": "r²SCAN", "program": "dft", "known_error": "On compounds other than oxides and halides in our tests, it missed measured formation enthalpies by 0.06 eV per atom and volumes by 1.6% on average. Its competing phases and elements may have used any of our builds. Put on one zero, their energies agreed within 0.13 meV per atom in nine of ten, but about one magnetic run in fifty ended in another state."}, "notes": ["A learned potential took the relaxation's first steps, and DFT finished it. No distortion of lower symmetry was looked for, except any that an order of spins or orbitals brings, so the crystal may be unstable against one.", "The values with spin–orbit coupling rest on a further run, with no atom moved and the spins started along c. All the others leave it out.", "The hull is built from a list of measured and predicted phases of these elements, in the same method. Most of those were relaxed by a learned potential and then loosely by DFT, which in a few left the potential's cell as it was.", "In our tests the cohesive energies of 22 transition metals missed by 0.4 eV per atom on average, and a compound carries its elements' errors in proportion.", "The states at the Fermi level are averaged over about 0.1 eV.", "A label such as Rh1 counts that element's sites, in the structure's order.", "The formation energy is relative to double hcp La, fcc Rh, fcc Ir and rhombohedral Sb.", "Our list of phases has no other structure of this formula, so none was compared.", "The magnetic orders were compared without spin–orbit coupling, which is strong on Rh, and can change which is lowest."], "caution": "Some of these results are doubtful; see the notes after them.", "structure": {"cell": {"a": 4.558, "c": 10.483}, "sites": [["La", "2g", 0, 0.5, 0.2461], ["Rh", "1a", 0, 0, 0], ["Rh", "2g", 0, 0.5, 0.6212], ["Ir", "1b", 0.5, 0.5, 0], ["Sb", "1c", 0.5, 0.5, 0.5], ["Sb", "1d", 0, 0, 0.5], ["Sb", "2g", 0, 0.5, 0.8679]], "relaxed_in": "r²SCAN", "before_relaxation": {"source": "a calculated one from the Alexandria database", "space_group": "P-4m2", "cell": {"a": 4.572, "c": 10.564}, "sites": [["La", "2g", 0, 0.5, 0.245], ["Rh", "1a", 0, 0, 0], ["Rh", "2g", 0, 0.5, 0.6229], ["Ir", "1b", 0.5, 0.5, 0], ["Sb", "1c", 0.5, 0.5, 0.5], ["Sb", "1d", 0, 0, 0.5], ["Sb", "2g", 0, 0.5, 0.8676]]}}, "values": {"formation_energy_eV_per_atom": -0.892, "energy_above_hull_meV_per_atom": 16, "cohesive_energy_eV_per_atom": 5.04, "band_gap_eV": 0.0, "states_at_fermi_level_per_eV_per_atom": 0.57, "unenhanced_sommerfeld_coefficient_mJ_per_K2_per_mol_of_atoms": 1.34, "density_g_per_cm3": 9.65, "volume_Å3_per_atom": 21.78, "magnetic_order": "ferromagnetic", "kind_of_order_is_decided_in_this_method": false, "net_moment_μB_per_formula_unit": 0.78, "formation_energy_with_spin_orbit_eV_per_atom": -0.884, "band_gap_with_spin_orbit_eV": 0.0, "states_at_fermi_level_with_spin_orbit_per_eV_per_atom": 0.57, "dimensions_of_bonding": 3, "is_polar": false, "nearest_neighbours_Å": {"Rh–Sb": 2.59, "Ir–Sb": 2.67, "La–Sb": 3.44}, "neighbours": {"La": "8 Sb (4 at 3.44 and 4 at 3.50 Å), 6 Rh (2 at 3.44 and 4 at 3.51 Å) and 2 Ir at 3.44 Å [1 more Sb at 3.96 Å]", "Rh1": "4 Sb at 2.67 Å, 4 Ir at 3.22 Å and 4 La at 3.44 Å", "Rh2": "5 Sb (1 at 2.59 and 4 at 2.61 Å) and 4 La at 3.51 Å", "Ir": "4 Sb at 2.67 Å, 4 Rh at 3.22 Å and 4 La at 3.44 Å", "Sb1 and Sb2": "4 Rh at 2.61 Å, 4 Sb at 3.22 Å and 4 La at 3.50 Å", "Sb3": "3 Rh (1 at 2.59 and 2 at 2.67 Å), 2 Ir at 2.67 Å and 4 La at 3.44 Å [1 more La at 3.96 Å]"}, "lowest_mixture_of_other_formulas": [{"formula": "LaRh2Sb2", "space_group": "P4/nmm", "share_of_atoms": 0.5, "formation_energy_eV_per_atom": -0.944, "structure_is_by_analogy": true}, {"formula": "LaRhIrSb2", "space_group": "P4/nmm", "share_of_atoms": 0.5, "formation_energy_eV_per_atom": -0.872, "structure_is_from": "OQMD"}], "energy_above_that_mixture_meV_per_atom": 16}, "notes_on_the_results": {"notes": ["The magnetic order is undecided, since the lowest states are too close to rank with confidence. DFT often gives a metal weak moments that the real one lacks, so this one's may not be real."]}, "run_times": {"relaxation_and_ground_state": ["The learned potential PET-MAD, first guess at the structure, which DFT may not use (10 atoms): 22 s on 4 vCPUs (AMD EPYC).", "r²SCAN single point, 9 runs (10 atoms): from 19 s (75 k-points, spin-polarised) to 67 s (384 k-points, spin-polarised) on 4 vCPUs (AMD EPYC), summing to 4.5 min.", "r²SCAN single point, 7 runs (spin-polarised): from 23 s (20 atoms, 98 k-points, light settings) to 56 s (40 atoms, 72 k-points, light settings) on 16 vCPUs (AMD EPYC), summing to 4.0 min.", "r²SCAN relaxation, 4 runs (spin-polarised): from 30 s (10 atoms, 192 k-points, 5 steps) to 2.4 min (20 atoms, 256 k-points, 5 steps) on 16 vCPUs (AMD EPYC), summing to 4.3 min.", "r²SCAN single point, 2 runs (20 atoms, spin-polarised, light settings): 1.9 min (108 k-points) and 1.9 min (128 k-points) on 16 vCPUs (AMD EPYC).", "r²SCAN single point with band energies (10 atoms, 512 k-points, bands at 121 k-points, spin-polarised): 37 s on 16 vCPUs (AMD EPYC).", "r²SCAN single point with density of states (10 atoms, 147 k-points, 1,176-point k-mesh for the density of states, spin-polarised): 27 s on 16 vCPUs (AMD EPYC).", "r²SCAN+SOC single point with density of states (10 atoms, 147 k-points, 1,176-point k-mesh for the density of states): 62 s on 16 vCPUs (AMD EPYC).", "Together these used 4.1 vCPU-hours."]}}